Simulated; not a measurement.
{"formula": "Co3Pt2Ga8", "space_group": "Cmmm", "property": "orbital make-up of the electronic states", "method": {"name": "r²SCAN, with Löwdin's projections of the states", "program": "our DFT code", "known_error": "In our tests on 61 crystals, our DFT code and VASP agreed within 0.05 eV on a centre and 1 point on a share nine times in ten, but another choice of orbitals often changes a share by 10 to 60% of itself, and typically moves a centre by 0.1 eV, or by 0.3 for an early metal's d and 0.7 for a metal's p."}, "notes": ["Our DFT code projects the states on free atoms' orbitals, made orthogonal by Löwdin's method, and our own script averages over energy, so counts and shares are approximate.", "A shell's centre is the mean energy of the middle 80% of its filled states, over all its element's atoms, and its marks are the means around their 10% and 90% points. Its count includes its share of the bonds, so a formally empty shell has one too.", "Energies are from the Fermi level, and states are counted down to −12 eV, or −17 for Ga 4s and Ga 4p. A shell may have gaps between its marks, so its centre is a mean and needn't be a level. Weight in a distant band can pull a mark far out, and the centre too.", "Densities of states are of both spins, and are converged to about 5%, except beside narrow peaks and in dips. Those at the Fermi level are averaged over about 0.1 eV, so beside a steep edge they take in its tail.", "The rest of the states lies in shells that aren't named, such as most elements' outer s, or in no orbital, as between the atoms. Most metals' empty p shells aren't projected on, so their neighbours' counts and shares take in part of that weight.", "These states are calculated without spin–orbit coupling, which would split Pt 5d.", "The remaining notes are on the crystal's structure and ground state.", "r²SCAN puts the magnetic metals Cr, Fe and Co too low in energy beside many of their compounds, so one that has been made can seem unstable, most of all where that element is among its competing phases."], "caution": "The crystal's structure or ground state is in some doubt; see the notes after the results.", "structure": {"cell": {"a": 8.04, "b": 11.873, "c": 4.055}, "sites": [["Co", "2a", 0, 0, 0], ["Co", "4h", 0.2406, 0, 0.5], ["Pt", "4i", 0, 0.2462, 0], ["Ga", "4j", 0, 0.1212, 0.5], ["Ga", "4j", 0, 0.3889, 0.5], ["Ga", "8p", 0.238, 0.386, 0]], "relaxed_in": "r²SCAN", "starting_structure": "a calculated one from the Alexandria database"}, "values": {"filled_shells": {"Co 3d": {"electrons_per_atom": 8.0, "centre_eV": -1.64, "lower_mark_eV": -3.6, "upper_mark_eV": -0.7}, "Pt 5d": {"electrons_per_atom": 9.0, "centre_eV": -4.11, "lower_mark_eV": -6.1, "upper_mark_eV": -2.1}, "Ga 4s": {"electrons_per_atom": 1.1, "centre_eV": -7.16, "lower_mark_eV": -10.3, "upper_mark_eV": -2.8}, "Ga 4p": {"electrons_per_atom": 2.1, "centre_eV": -4.16, "lower_mark_eV": -8.8, "upper_mark_eV": -0.9}}, "states_at_the_fermi_level_per_eV_per_atom": 0.29, "mean_states_per_eV_per_atom_in_ranges_from_the_fermi_level": {"−1.5 to 0 eV": 0.85, "−0.3 to 0 eV": 0.31, "0 to 0.3 eV": 0.3, "0 to 1.5 eV": 0.37}, "shares_at_the_fermi_level_percent": {"Co 3d": 40, "Ga 4p": 37, "Pt 5d": 9, "Ga 4s": 7, "the rest": 7}, "states_at_the_fermi_level_per_eV_per_atom_of_its_element": {"Co 3d": 0.5, "Pt 5d": 0.17, "Ga 4s": 0.035, "Ga 4p": 0.18}}, "ground_state": {"method": "r²SCAN", "program": "our DFT code", "energy_above_hull_meV_per_atom": 44, "magnetic_order": "ferrimagnetic", "kind_of_order_is_decided_in_this_method": false}, "notes_on_the_results": {"notes": ["Within 1.5 eV of the Fermi level the density of states, per eV and atom and averaged over about 0.1 eV, is highest (1.33) at −1.10 eV. It stays above half of that from −2.28 to −0.48 eV, which reaches beyond those 1.5 eV. Within 1.5 eV of the Fermi level it is lowest (0.28) at −0.05 eV.", "The remaining notes are on the crystal's structure and ground state.", "DFT often gives a metal weak moments that the real one lacks, so this one's may not be real."]}, "run_times": {"this_property": ["Our DFT code, r²SCAN single point with density of states (13 atoms, 324 k-points, 1,600-point k-mesh for the density of states, spin-polarised): 2.0 min on 16 vCPUs (AMD EPYC)."]}}